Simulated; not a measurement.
{"formula": "Pb5(PO4)3Cl", "space_group": "P6_3/m", "property": "refractive index and optical absorption", "method": {"name": "r²SCAN by independent particles, moved to HSE06's gap, without excitons, local fields, phonons or spin–orbit coupling", "program": "dft", "known_error": "In our tests on 54 crystals with direct gaps over 1.2 eV, it missed the refractive index measured below the gap by 3% on average, while Abbe numbers were about a quarter too high, and absorption near the edge was often only half the measured."}, "notes": ["If p, d or f levels of Pb form a band edge, spin–orbit coupling mixes them, which can brighten a weak or forbidden transition, though not one that parity forbids, and can shrink the spread between polarisations.", "The onsets share the error of HSE06's gap. In our tests on ten halides of Tl or Pb, HSE06 without spin–orbit coupling missed the measured gap by 0.3 eV on average, either way.", "In our tests on five halides of Tl or Pb, HSE06's gap with the coupling was 0.4 to 1.0 eV narrower than the measured one.", "Coordinates of k are in the reciprocal axes of the conventional cell.", "The remaining notes are on the crystal's structure and ground state.", "The gap in r²SCAN is typically 20 to 30% too narrow, by our tests.", "With spin–orbit coupling a gap in r²SCAN is usually too narrow, so it needn't be nearer the real one than the gap without."], "caution": "Some of these results are doubtful; see the notes after them.", "values": {"refractive_index_at_long_wavelengths": 2.0, "electronic_permittivity": 4.01, "refractive_index_at_589_nm": 2.05, "birefringence_at_long_wavelengths": 0.002, "birefringence_at_589_nm": 0.002, "abbe_number": 32, "onset_of_direct_absorption_at_1_per_μm_eV": 5.1, "onset_above_band_gap_eV": 0.52, "onset_of_direct_absorption_at_10_per_μm_eV": 5.5, "direct_absorption_at_589_nm_per_μm": 0, "efficiency_of_an_ideal_solar_cell_0.5_μm_thick_by_direct_absorption_percent": 0.0}, "measured": ["Measured: refractive index 2.05 (pyromorphite, single crystal, at 589 nm).", "Measured: refractive index 2.058 (pyromorphite, at 589 nm).", "Measured: size of the birefringence 0.012 (pyromorphite, at 589 nm).", "Measured: size of the birefringence 0.008 (pyromorphite, single crystal, at 589 nm).", "Measured: size of the birefringence 0.011 (pyromorphite, at 589 nm)."], "structure": {"cell": {"a": 10.041, "c": 7.312}, "sites": [["Pb", "4f", "1/3", "2/3", 0.0053], ["Pb", "6h", 0.257, 0.0108, 0.25], ["P", "6h", 0.4108, 0.3778, 0.25], ["O", "6h", 0.1417, 0.6549, 0.25], ["O", "6h", 0.5279, 0.1186, 0.25], ["O", "12i", 0.0889, 0.3612, 0.5798], ["Cl", "2b", 0, 0, 0]], "relaxed_in": "r²SCAN", "starting_structure": "a measured one from the Crystallography Open Database"}, "ground_state": {"method": "r²SCAN", "program": "dft", "energy_above_hull_meV_per_atom": 0, "magnetic_order": "none"}, "notes_on_the_results": {"notes": ["Every transition is moved up by 0.77 eV, which makes the least direct gap 4.82 eV, as in HSE06. The band gap in HSE06 is 4.58 eV, and without phonons nothing is absorbed between the two.", "The transition across r²SCAN's least direct gap, at a point near k = (0, 0, 0.11), is forbidden or nearly so: its Kane energy 2|p|²/m is under 0.01 eV. The first transition at that point whose mean Kane energy is 1 eV or more lies 0.32 eV higher.", "Some polarisation reaches 1 per μm at 5.10 eV, and at 5.23 eV all of them do, a spread of 0.13 eV. By axis, it is first reached at 5.10 eV across c and 5.23 eV along c.", "Up to 12 eV, the mean ε₂, smoothed by 0.1 eV, has a peak of 7.2 at 7.4 eV.", "Spin–orbit coupling, which is left out, narrows the least direct gap by 0.42 eV, and may move the onsets by as much.", "The remaining notes are on the crystal's structure and ground state.", "The ground state's band edges weren't searched for again with spin–orbit coupling, so its gap with that may be too wide."]}, "run_times": {"this_property": ["HSE06 single point with band energies (42 atoms, 12 k-points, bands at 6 k-points): 51 s on 16 vCPUs (AMD EPYC).", "r²SCAN single point with independent-particle optics (42 atoms, 36 k-points, 297 bands, k·p interpolation between the k-points): 3.4 min on 4 vCPUs (AMD EPYC).", "r²SCAN single point with independent-particle optics (42 atoms, 36 k-points, 1 k-point for the optics, 75 empty bands): 29 s on 16 vCPUs (AMD EPYC).", "Together these used 35 vCPU-minutes."]}}